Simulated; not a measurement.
{"formula": "HgSn4Se8", "space_group": "R-3m", "property": "electric field gradients and quadrupole couplings", "method": {"name": "r²SCAN+rVV10", "program": "dft", "known_error": "These runs use's own PAW data, which differ from the ground state's."}, "notes": ["The gradients are for atoms at rest. Vzz is the tensor's principal value of largest size. A coupling is the size of eQVzz/h, for the isotope's tabulated quadrupole moment Q (Stone, IAEA, INDC(NDS)-0833, 2021). A site's number counts its element's sites in the structure's order.", "Spin–orbit coupling is left out, which can move the gradients at and beside Hg and Sn. In our tests it moved some heavy elements' by next to nothing, and Bi's in Bi₂Se₃ by over half.", "We haven't compared a gradient at Hg with measurement, so the known error doesn't cover it."], "caution": "Some of these results are doubtful; see the notes after them.", "values": {"sites": {"Hg": {"Vzz_1e21_V_per_m2": -4.37, "asymmetry": 0.0, "Vzz_axis": "along c", "isotope": "201Hg", "quadrupole_coupling_size_MHz": 40.9, "highest_NQR_line_MHz": 20.4}, "Sn1": {"Vzz_1e21_V_per_m2": 3.54, "asymmetry": 0.0}, "Sn2": {"Vzz_1e21_V_per_m2": -2.76, "asymmetry": 0.24}, "Se1": {"Vzz_1e21_V_per_m2": -8.58, "asymmetry": 0.0}, "Se2": {"Vzz_1e21_V_per_m2": 8.09, "asymmetry": 1.0}}}, "structure": {"cell": {"a": 7.79, "c": 19.807}, "sites": [["Hg", "3a", 0, 0, 0], ["Sn", "3b", 0, 0, 0.5], ["Sn", "9d", 0.5, 0, 0.5], ["Se", "6c", 0, 0, 0.246], ["Se", "18h", 0.167, 0.833, 0.0859]], "relaxed_in": "r²SCAN+rVV10", "starting_structure": "a calculated one from the Alexandria database"}, "ground_state": {"method": "r²SCAN+rVV10", "program": "dft", "energy_above_hull_meV_per_atom": 28, "magnetic_order": "none"}, "notes_on_the_results": {"notes": ["At Sn1, Sn2, Se1 and Se2, a coarser mesh of k-points may change the gradient by up to a quarter, or by 0.04 × 10²¹ V/m² where it is small.", "Where the asymmetry is near 1, Vzz's sign and axis say little."]}, "run_times": {"this_property": ["r²SCAN+rVV10 single point with electric field gradients (13 atoms, 8×8×8 k-mesh): 59 s on 4 vCPUs (Intel Xeon).", "r²SCAN+rVV10 single point with electric field gradients on a coarser k-mesh as a check (13 atoms, 320 k-points): 32 s on 4 vCPUs (Intel Xeon).", "Together these used 6.1 vCPU-minutes."]}}